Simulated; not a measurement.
{"material": "an amorphous solid of 27.4% PbO, 3.9% Bi₂O₃, 68.7% SiO₂ by moles", "nominal_atomic_percent": {"Bi": 2.75, "O": 62.95, "Pb": 9.78, "Si": 24.52}, "how_its_cells_were_made": "The learned potential PET-MAD-S 1.6 cooled 6 melts of about 100 atoms (starting temperature 3700 to 4300 K) at 82 to 95 K/ps, with its pressure corrected to DFT's, to 45% of their starting temperature, and then to 300 K in a few ps. VASP, in r²SCAN+rVV10 without spin, then relaxed each glass's atoms and volume at 0 K. Springs kept the hot anions from pairing. So fast a quench leaves more disorder than a real glass has, and the composition may really crystallise or unmix.", "cell": "Number 1 of 6. One cell's values scatter about the glass's.", "atoms_in_the_cell": {"Bi": 2, "O": 63, "Pb": 10, "Si": 25}, "structure": {"method": "A learned potential's quench, last relaxed in r²SCAN+rVV10 by our DFT code.", "cubic_cell_side_angstrom": 11.76, "positions_angstrom": {"Bi": [[0.16, 2.82, 2.65], [10.8, 0.56, 5.98]], "O": [[4.32, 2.39, 10.27], [0.57, 8.97, 10.91], [0.03, 4.72, 9.69], [3.86, 5.64, 6.47], [8.87, 1.32, 5.92], [11.57, 2.34, 6.87], [10.89, 1.07, 9.27], [1.87, 7.26, 6.66], [2.36, 4.12, 10.86], [9.63, 4.6, 11.26], [6.61, 11.65, 5.76], [10.19, 5.81, 1.9], [2.47, 1.72, 0.29], [0.19, 9.73, 3.19], [1.26, 4.34, 5.91], [6.88, 6.76, 11.66], [9.72, 8.47, 3.84], [9.45, 5.56, 8.78], [11.09, 10.52, 0.81], [3.93, 11.32, 1.18], [0.0, 8.79, 5.59], [3.17, 10.05, 9.15], [0.05, 7.03, 3.67], [10.88, 0.44, 2.8], [5.55, 4.6, 0.51], [0.91, 9.23, 8.03], [1.36, 0.01, 8.05], [8.84, 10.79, 4.64], [1.69, 2.05, 9.59], [8.41, 10.07, 2.11], [3.74, 1.28, 5.27], [5.48, 2.29, 3.42], [3.06, 1.58, 2.77], [7.81, 1.13, 3.54], [0.43, 7.31, 1.17], [6.24, 6.52, 2.37], [10.45, 4.79, 6.45], [8.71, 6.8, 6.51], [5.92, 11.44, 2.8], [0.84, 4.87, 2.35], [2.92, 10.23, 6.54], [1.58, 6.59, 10.71], [3.95, 7.68, 8.28], [3.8, 10.26, 3.7], [10.09, 3.14, 1.64], [4.5, 7.53, 4.03], [8.23, 0.22, 9.21], [5.67, 9.79, 8.21], [2.41, 5.47, 8.58], [11.05, 3.2, 4.46], [10.15, 11.07, 7.53], [5.3, 9.05, 1.88], [3.8, 6.93, 1.47], [4.96, 8.64, 10.53], [7.24, 8.66, 4.19], [3.51, 3.7, 4.42], [10.73, 6.89, 10.74], [7.93, 4.71, 1.48], [10.21, 10.48, 10.14], [1.48, 11.55, 1.84], [6.74, 1.57, 1.15], [11.15, 7.1, 7.57], [0.86, 11.52, 10.62]], "Pb": [[4.27, 6.38, 11.15], [9.01, 0.35, 1.29], [8.13, 6.53, 4.43], [2.26, 11.43, 4.84], [5.28, 9.3, 5.5], [6.92, 8.97, 11.58], [2.72, 5.87, 4.34], [6.28, 0.22, 8.02], [6.37, 2.86, 11.07], [3.09, 3.39, 6.74]], "Si": [[9.49, 4.55, 1.13], [2.13, 10.32, 7.94], [0.02, 11.01, 2.21], [0.36, 7.46, 11.33], [11.73, 6.21, 2.26], [11.54, 3.69, 5.95], [4.9, 7.5, 2.48], [2.78, 0.67, 1.46], [1.56, 5.16, 9.92], [3.97, 2.24, 3.99], [6.67, 5.64, 1.06], [0.5, 8.09, 6.97], [8.46, 9.57, 3.63], [2.8, 2.54, 10.68], [3.07, 6.55, 7.51], [11.32, 8.53, 4.07], [11.56, 10.37, 11.02], [9.76, 11.61, 9.0], [6.42, 1.23, 2.67], [7.94, 0.36, 5.02], [0.72, 0.78, 9.35], [10.37, 5.44, 10.09], [4.69, 10.49, 2.39], [4.49, 9.07, 9.04], [9.9, 6.07, 7.28]]}}, "density": {"method": "The volume that VASP's r²SCAN+rVV10 gave after the learned potential's quench.", "known_error": "It was 4% from the measured density (root mean square) in 45 oxide glasses and dense films.", "g_per_cm3": 4.29}, "thermal_conductivity": {"method": "Calculated by the harmonic theory of Allen and Feldman, in r²SCAN+rVV10 without spin, by our plane-wave PAW DFT code. That relaxed the cell's atoms again at its volume, to 0.003 eV/Å, and found its force constants by perturbation theory, at 500 eV and Γ. They were interpolated to 4×4×4 wavevectors, with the long-ranged forces of the Born charges. A mode's diffusivity sums its couplings to the others by the heat flux, and we gave that sum's delta function a Gaussian's standard deviation of 1.3 meV, which is four spacings of the lower half of the modes. The modes have Bose–Einstein statistics, and the structure is frozen at every temperature. Anharmonicity, the long free paths of sound waves, any electrons' heat and a film's interfaces are left out.", "known_error": "It usually reads low, and it failed its check on films. For about 55 bulk oxide glasses at room temperature, it gave a median 0.8 of the measured value, and 0.65 to 1.1 for eight in ten. About a quarter of those were measured as diffusivities, which we multiplied by our own heat capacities. For 19 oxide and nitride films the median was 0.8 too, but that range was 0.5 to 1.6, and it predicted the changes between one laboratory's films no better than assuming none. In–Zn and In–Ga–Zn oxides read 0.45 to 0.75, and no oxide of Hf or Zr could be checked. Other temperatures are nearly unchecked, and the cold values can be much lower still, as Si₃N₄'s was at 100 K.", "at_300_k_w_per_m_k": 0.449, "along_x_y_and_z_at_300_k_w_per_m_k": [0.409, 0.444, 0.493], "by_temperature_w_per_m_k": {"100 K": 0.238, "150 K": 0.317, "200 K": 0.374, "250 K": 0.417, "300 K": 0.449, "400 K": 0.494, "500 K": 0.523, "600 K": 0.542}}, "dielectric_response": {"method": "Perturbation theory in r²SCAN+rVV10 by our DFT code, on a shifted 2×2×2 mesh, with the ions' part from the harmonic modes at Γ. One soft mode can dominate that part in a cell.", "known_error": "These weren't themselves checked against measurements. In 356 oxide cells both constants were a median 2% above those of a method in VASP, whose static constant erred by about 25% against measured oxides. That one was 1.6 to 1.8 times too high for five of nine films with much La or Zr, and only 0.4 to 0.6 of the four highest measured constants, those of Nb₂O₅, SrTa₂O₆, LaLuO₃ and a bismuth borate.", "electronic_dielectric_constant": 2.81, "static_dielectric_constant": 7.79, "mean_born_charges_e": {"Bi": 3.21, "O": -1.83, "Pb": 2.69, "Si": 3.28}}, "run_times": ["r²SCAN+rVV10 relaxation, perturbation theory with a field and Allen–Feldman sums in our DFT code (100 atoms): 740 s on 16 vCPUs (AMD EPYC)."]}